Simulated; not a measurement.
{"material": "amorphous Sb₅₁Ge₁₇Se₂₆Te₆", "family": "infrared chalcogenide glasses", "design": {"base": "Sb", "second": "Se", "second_percent": 26, "third": "Te", "third_percent": 6, "fourth": "Ge", "fourth_percent": 17}, "nominal_atomic_percent": {"Ge": 17.0, "Sb": 51.0, "Se": 26.0, "Te": 6.0}, "method": "One cell of this glass, which learned potentials quenched from the melt and DFT then relaxed. One cell's values scatter about the glass's. The melts were cooled under a load, which was chosen to bring six trial glasses near their measured densities. So fast a quench leaves more disorder than a real glass has, and the composition may really crystallise or unmix. VASP then calculated the cells in r²SCAN+rVV10 at one k-point, without spin. A cell counts as relaxed if no force is over 0.15 eV/Å. A learned potential proposes how the ions follow a strain or a field, and directions in which it slides are pinned. That can leave one cell's modulus a fifth too high. The moduli are Voigt's averages, an upper bound. Neighbours are counted within 0.4 Å of the sum of their covalent radii but not across four-membered rings, and their means are over the atoms. The mean bond length averages each kind of bond's median. The formation energy is from the elements' crystals and molecules, whose runs had their own cutoff and k-meshes, with no correction. The electrons' responses are plain r²SCAN's. The spectrum is of independent electrons on a finer mesh, with the empty bands raised by HSE06's shift. Tauc's line is fitted where α is 100,000 to 400,000 per cm. The index is at 1550 nm, from that spectrum alone. The index leaves out the defects' absorption, below the Tauc gap or under 0.25 eV in r²SCAN. A nearly gapless cell's index can be a fifth from the others'.", "check_against_measurements": {"summary": "Against measurements on chalcogenide films and glasses, this method's mean error, and its root-mean-square error in a change, were: density 3% low and 4% (32 cases, and 1 with no value); Young's modulus 14% low and 20% (32 cases); index 7% high and 11% (18 cases); dielectric constant κ 4% high and 24% (8 cases, and 2 with no value); Tauc gap 22% low and 29% (27 cases). Over amorphous materials of all sorts, they were 1% high and 2% for 50 bond lengths, and 1% high and 13% for 53 coordination numbers. Between like materials the Tauc gap did no better than predicting no change. There were too few cases to judge dielectric constant κ. No formation energy or thermal conductivity was compared.", "properties": {"density": {"bar": "met", "least_change_taken_as_resolved": "10%"}, "Young's modulus": {"bar": "missed, with an error in a change of 20%, against a bar of 13% and 44% for predicting no change", "least_change_taken_as_resolved": "22%"}, "refractive index": {"bar": "missed, with an error in a change of 11%, against a bar of 3.5% and 22% for predicting no change", "least_change_taken_as_resolved": "13%"}, "mean bond length": {"bar": "missed, with an error in a change of 2.7% among films, against a bar of 2% and 22% for predicting no change", "least_change_taken_as_resolved": "4%"}, "mean coordination number": {"bar": "missed, with an error in a change of 13% (15% among films), against a bar of 10% and 69% for predicting no change", "least_change_taken_as_resolved": "17%"}}, "failed": {"Tauc gap, between like materials": "an error in a change of 29%, against a bar of 9% and 24% for predicting no change"}}, "atoms_in_the_cell": {"Ge": 17, "Sb": 50, "Se": 26, "Te": 6}, "density_g_per_cm3": 5.465, "youngs_modulus_gpa": 26.788, "mean_coordination": 2.889, "mean_bond_length_angstrom": 2.713, "formation_energy_ev_per_atom": -0.009, "refractive_index": 4.451, "tauc_gap_ev": 0.516, "bulk_modulus_gpa": 17.824, "shear_modulus_gpa": 10.72, "hse06_gap_between_levels_at_gamma_ev": 0.71, "failures": ["It gave no response to a field. The electrons didn't reach self-consistency."], "structure_from_the_learned_potential": {"cubic_cell_side_angstrom": 14.378, "positions_angstrom": {"Ge": [[4.053, 10.186, 9.122], [5.275, 8.162, 6.551], [10.061, 2.431, 8.205], [4.912, 13.365, 0.778], [7.608, 1.534, 1.676], [5.757, 7.473, 2.732], [6.661, 9.603, 11.981], [0.481, 10.462, 9.442], [12.126, 9.863, 12.436], [3.742, 7.599, 1.289], [9.09, 8.12, 8.128], [2.246, 5.359, 11.554], [2.687, 1.2, 7.29], [9.528, 7.165, 11.775], [3.971, 3.113, 6.378], [7.649, 5.831, 0.347], [9.719, 4.609, 0.773]], "Sb": [[5.788, 5.074, 3.88], [12.221, 13.742, 2.392], [13.858, 9.818, 4.708], [2.006, 0.52, 12.74], [3.83, 12.62, 10.326], [10.487, 3.876, 6.021], [9.497, 2.133, 3.987], [1.433, 0.974, 4.935], [0.279, 11.221, 0.708], [12.651, 7.457, 6.559], [12.18, 2.158, 2.943], [1.009, 12.339, 4.532], [3.601, 10.847, 3.958], [4.616, 13.807, 7.779], [11.719, 3.421, 11.273], [12.33, 12.249, 13.626], [11.917, 7.403, 0.952], [12.252, 6.283, 10.759], [13.937, 5.251, 5.122], [12.002, 13.552, 5.262], [1.997, 8.977, 7.828], [9.977, 0.308, 12.229], [8.144, 12.894, 13.562], [12.124, 11.038, 6.675], [2.199, 6.436, 5.257], [1.712, 8.161, 2.92], [1.342, 2.026, 9.463], [10.549, 8.064, 4.628], [8.963, 0.02, 8.07], [10.834, 6.084, 8.301], [1.772, 3.702, 0.57], [2.595, 8.391, 12.176], [5.656, 12.829, 4.666], [12.208, 12.74, 9.566], [9.001, 3.794, 10.234], [0.582, 6.547, 9.653], [9.405, 10.095, 6.296], [2.703, 11.549, 6.602], [0.648, 13.87, 1.911], [9.177, 13.966, 5.255], [5.916, 4.052, 1.249], [2.997, 3.953, 4.028], [3.745, 5.191, 8.031], [12.274, 9.835, 9.738], [7.717, 11.672, 2.964], [13.179, 1.837, 5.651], [6.568, 1.577, 8.325], [0.926, 4.431, 7.857], [3.899, 5.47, 14.095], [8.65, 5.91, 4.989]], "Se": [[6.307, 0.392, 13.792], [8.659, 9.049, 10.339], [0.524, 4.103, 12.679], [7.937, 1.566, 11.186], [7.254, 6.296, 12.468], [6.156, 9.128, 4.413], [3.012, 12.718, 13.868], [1.466, 10.683, 11.65], [3.629, 2.096, 13.985], [8.935, 13.648, 1.745], [4.83, 8.438, 10.628], [10.483, 5.173, 2.946], [12.368, 2.273, 8.967], [14.31, 1.01, 14.235], [6.181, 2.377, 5.844], [10.112, 8.948, 13.462], [7.238, 6.75, 7.369], [3.827, 9.472, 14.181], [9.55, 2.299, 0.295], [5.999, 11.246, 1.031], [0.717, 12.695, 8.653], [7.796, 7.874, 1.56], [13.578, 13.387, 11.68], [11.631, 5.143, 13.912], [5.915, 10.285, 7.631], [9.973, 12.417, 10.932]], "Te": [[6.597, 12.157, 10.865], [4.624, 0.377, 2.945], [3.729, 3.362, 10.309], [12.454, 10.312, 2.336], [14.231, 6.085, 2.22], [13.9, 8.199, 13.466]]}}, "structure_relaxed_by_dft": {"cubic_cell_side_angstrom": 14.552, "positions_angstrom": {"Ge": [[4.135, 10.34, 9.158], [5.413, 8.295, 6.592], [10.205, 2.455, 8.299], [4.905, 13.59, 0.785], [7.713, 1.539, 1.663], [5.824, 7.56, 2.8], [6.706, 9.776, 12.087], [0.52, 10.613, 9.596], [12.356, 9.955, 12.671], [3.739, 7.657, 1.384], [9.236, 8.222, 8.265], [2.295, 5.52, 11.67], [2.74, 1.174, 7.276], [9.676, 7.302, 11.904], [4.066, 3.074, 6.372], [7.743, 5.856, 0.325], [9.83, 4.653, 0.772]], "Sb": [[5.839, 5.131, 3.899], [12.335, 13.957, 2.444], [13.945, 9.826, 4.698], [1.936, 0.613, 12.975], [3.901, 12.801, 10.342], [10.616, 3.945, 6.09], [9.591, 2.206, 4.065], [1.431, 1.016, 4.904], [0.237, 11.425, 0.727], [12.885, 7.514, 6.757], [12.301, 2.193, 3.072], [0.979, 12.397, 4.585], [3.516, 10.892, 4.021], [4.741, 14.009, 7.805], [11.876, 3.514, 11.393], [12.466, 12.411, 13.798], [12.051, 7.454, 0.972], [12.411, 6.387, 10.917], [14.173, 5.29, 5.318], [12.133, 13.68, 5.324], [2.025, 9.119, 7.932], [10.063, 0.371, 12.427], [8.2, 13.106, 13.711], [12.297, 11.092, 6.732], [2.295, 6.416, 5.237], [1.616, 8.121, 2.974], [1.439, 2.085, 9.465], [10.822, 8.044, 4.775], [9.078, 0.025, 8.146], [10.977, 6.15, 8.466], [1.794, 3.808, 0.497], [2.588, 8.563, 12.329], [5.616, 12.842, 4.651], [12.342, 12.902, 9.762], [9.127, 3.826, 10.319], [0.557, 6.676, 9.8], [9.6, 10.099, 6.332], [2.682, 11.706, 6.686], [0.613, 14.063, 1.977], [9.298, 14.176, 5.314], [5.971, 4.091, 1.254], [3.03, 3.872, 4.026], [3.835, 5.183, 8.036], [12.475, 9.976, 9.961], [7.701, 11.78, 2.898], [13.357, 1.781, 5.755], [6.719, 1.671, 8.391], [0.976, 4.558, 8.0], [3.985, 5.588, 14.308], [8.778, 5.962, 5.02]], "Se": [[6.356, 0.425, 13.979], [8.752, 9.178, 10.481], [0.592, 4.144, 12.726], [8.052, 1.623, 11.328], [7.422, 6.384, 12.608], [6.38, 9.194, 4.452], [2.99, 12.98, 14.031], [1.526, 10.88, 11.805], [3.639, 2.119, 14.227], [9.002, 13.779, 1.729], [4.852, 8.621, 10.743], [10.588, 5.212, 2.954], [12.542, 2.43, 9.082], [14.439, 1.12, 14.511], [6.309, 2.332, 5.871], [10.278, 9.079, 13.619], [7.393, 6.858, 7.461], [3.731, 9.543, 14.427], [9.709, 2.327, 0.34], [5.972, 11.43, 0.974], [0.648, 12.823, 8.728], [7.828, 7.908, 1.537], [13.74, 13.558, 11.857], [11.774, 5.189, 14.116], [6.036, 10.411, 7.704], [10.152, 12.561, 11.248]], "Te": [[6.623, 12.303, 10.954], [4.647, 0.348, 3.026], [3.806, 3.453, 10.361], [12.581, 10.453, 2.304], [14.297, 6.056, 2.3], [14.103, 8.227, 13.708]]}}, "run_times": ["melt and quench on a learned NEP in LAMMPS, and an anneal on PET-MAD-S 1.6, 6 runs (99 to 101 atoms): 1,233 to 1,416 s each on 4 vCPUs (AMD EPYC).", "r²SCAN+rVV10 relaxation in VASP, 6 runs (99 to 101 atoms): 552 to 1,333 s each on 16 vCPUs (AMD EPYC, Intel Xeon).", "a step, with no result, 4 runs: 94 to 6,841 s each on 16 vCPUs (AMD EPYC, Intel Xeon).", "r²SCAN+rVV10 elastic constants in VASP, 6 runs (99 to 101 atoms): 1,160 to 2,805 s each on 16 vCPUs (AMD EPYC, Intel Xeon).", "HSE06 levels in VASP, 4 runs (99 to 101 atoms): 153 to 197 s each on 16 vCPUs (AMD EPYC, Intel Xeon).", "r²SCAN optical spectrum in VASP, 4 runs (99 to 101 atoms): 398 to 547 s each on 16 vCPUs (AMD EPYC, Intel Xeon)."]}